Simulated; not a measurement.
{"formula": "C6H10N8O12Sr", "space_group": "C2/c", "property": "Bader charges", "method": {"name": "r²SCAN+rVV10, with Bader's analysis of the density", "program": "our DFT code", "known_error": "In our tests on over 100 crystals, our DFT code's and VASP's mean charges of an element differed by 0.01 e in the median, and by about 0.3 e at most, in perchlorates, where our DFT code's match a calculation with all the electrons."}, "notes": ["Sites are numbered by element in the order of the structure's list, and are given only where an element's atoms differ by 0.05 e or more.", "A Bader charge is not an oxidation state: in a salt it's usually smaller, and in an alloy it also counts how the atoms share the space.", "Our own script averages the atoms' charges, and gives any maximum of the density on a bond between two like atoms of a non-metal or metalloid to those atoms.", "The remaining notes are on the crystal's structure and ground state.", "The gap in r²SCAN+rVV10 is typically 20 to 30% too narrow, by our tests."], "values": {"mean_charges_e": {"Sr": 1.72, "C": 0.97, "O": -0.75, "N": -0.48, "H": 0.53}, "charges_of_unlike_sites_e": {"C1": 1.46, "C2": 0.88, "C3": 0.57, "O1": -1.25, "O2": -0.46, "O3": -1.24, "O4": -0.5, "O5": -0.56, "O6": -0.51, "N1": 0.29, "N2": -1.25, "N3": 0.29, "N4": -1.25, "H1": 0.63, "H2": 0.61, "H3": 0.61, "H4": 0.64, "H5": 0.17}, "mean_basin_volumes_Å3": {"Sr": 17.1, "C": 7.6, "O": 15.7, "N": 10.1, "H": 2.7}}, "structure": {"cell": {"a": 16.761, "b": 6.14, "c": 14.972, "beta": 111.25}, "sites": [["Sr", "4e", 0, 0.1648, 0.25], ["C", "8f", 0.2034, 0.0231, 0.4473], ["C", "8f", 0.2034, 0.4345, 0.105], ["C", "8f", 0.22, 0.0356, 0.8166], ["O", "8f", 0.0385, 0.1692, 0.6635], ["O", "8f", 0.0652, 0.3303, 0.0297], ["O", "8f", 0.0805, 0.4773, 0.8387], ["O", "8f", 0.0868, 0.1356, 0.4791], ["O", "8f", 0.1174, 0.3382, 0.1856], ["O", "8f", 0.2033, 0.0544, 0.5985], ["N", "8f", 0.1234, 0.3647, 0.1058], ["N", "8f", 0.1602, 0.0225, 0.3518], ["N", "8f", 0.1619, 0.074, 0.5121], ["N", "8f", 0.2142, 0.4709, 0.0216], ["H", "8f", -0.0067, 0.2799, 0.6506], ["H", "8f", 0.047, 0.1507, 0.6033], ["H", "8f", 0.1038, 0.4096, 0.795], ["H", "8f", 0.1277, 0.4786, 0.9016], ["H", "8f", 0.207, 0.0558, 0.7412]], "relaxed_in": "r²SCAN+rVV10", "starting_structure": "a measured one from the Crystallography Open Database"}, "ground_state": {"method": "r²SCAN+rVV10", "program": "our DFT code", "energy_above_hull_meV_per_atom": 471, "magnetic_order": "none"}, "notes_on_the_results": {"notes": ["The remaining notes are on the crystal's structure and ground state.", "Its volume ends 6% smaller than in the measured structure from which it began. The calculation leaves out thermal and zero-point expansion."]}, "run_times": {"this_property": ["Our DFT code, r²SCAN+rVV10 single point with Bader charges (74 atoms, 72 k-points): 60 s on 16 vCPUs (AMD EPYC)."]}}